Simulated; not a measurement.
{"title": "The residual resistivity of TiN (rock salt) with Al on sites of Ti, 12.0 for each 100 of all its sites, which is 24% of its Ti sites", "composition, at.%": {"Ti": 38.0, "N": 50.0, "Al": 12.0}, "the perfect crystal": "TiN (rock salt), Fm-3m (225)", "series": ["The residual resistivity of TiN (rock salt) with Al on sites of Ti", "The residual resistivity of TiN (rock salt) with defects, about 12 for each 100 of all the crystal's sites", "The residual resistivity of nitrides with Al on sites of the other element, about 12 for each 100 of all the crystal's sites"], "method": "The Kubo–Greenwood formula, summed by our own script on the levels and velocities of plane-wave PAW DFT in VASP 6.6.1, in r²SCAN, PBEsol and LDA, all on structures that PBEsol relaxed at 520 eV on 2×2×2 k-points. Each method has one self-consistent run on each cell, on 8 other inequivalent k-points, at 400 eV, with a Gaussian smearing of 0.1 eV and the PBE PAW datasets N, Al and Ti_pv. The runs have no spin, and no moments were tried. A periodic cell conducts perfectly by itself, so each one's conductivity, as a mean over directions, was summed with an added scattering rate η of 0.1 to 0.5 eV (a Lorentzian's half width), and fitted to 1/(ρ + aη) + cη. The result is the cells' mean ρ, and the extrapolation is our own. The atoms are at rest, so it leaves out phonons, as well as grain boundaries, surfaces, spin–orbit coupling and localisation beyond the cell.", "structures found by": "Three supercells of different shapes each had 104 Ti and 104 N sites. In each, 25 random Ti atoms were replaced by Al. Each cell was shaken and relaxed on the learned potential PET-MAD, and PBEsol then relaxed its atoms and its cell. The disorder is frozen in, and wasn't annealed. We didn't calculate whether the crystal would hold so much, or would hold it in this form, so a real film may instead have other defects, clusters or a second phase.", "our tests": "We compared about 680 of our results with about 3 defects for each 100 sites, in PBEsol, with the dilute limit by another method and program, which they needn't match exactly. In hosts with ample carriers, about 530 defects with no spin gave a median of 0.99 times that limit, with four fifths between 0.78 and 1.22 times, and all between 0.3 and 2.5. Another 70 weak scatterers, whose limit is under 5 µΩ·cm, gave 0.8 to 2.3 times, and 34 that were run with spin 0.2 to 1.9. In semimetals and other hosts with few carriers, 46 gave 0.1 to 3.3 times. That leaves out the cases that we call unresolved and ten whose guests lay in another place, and no larger amount was compared. The functionals share these errors, so their spread is no bound on them.", "lab check": "This method narrowly passed its lab check on crystals. r²SCAN (or PBEsol, for three with moments) was off by a factor of 1.32 on average, where our limit for passing is 1.35, against the measured residual resistivities of 21 crystals with 2 to 26% of vacancies or solutes. It gave 0.6 to 1.3 times the measured value, but 3.5 times for one nitride whose perfect crystal is unstable. It put in the right order all ten pairs that differ only in amount, and whose measured values differ by over 20%. None had interstitials or exchanged atoms, and none was of NiAl, TiN, Ru, Mo, Rh or Ir.", "results": {"r²SCAN": {"the residual resistivity, in µΩ·cm": 68.6, "the same from each cell alone, µΩ·cm": [59.3, 70.3, 76.2], "the same from η of 0.2 to 0.6 eV, µΩ·cm": 72.6, "the same for the perfect crystal, which should give zero, µΩ·cm": 0.2, "states at the Fermi level, per eV and atom": 0.31, "the perfect crystal's states there": 0.41}, "PBEsol": {"the residual resistivity, in µΩ·cm": 64.9, "the same from each cell alone, µΩ·cm": [56.5, 66.9, 71.4], "the same from η of 0.2 to 0.6 eV, µΩ·cm": 68.9, "the same for the perfect crystal, which should give zero, µΩ·cm": 0.2, "states at the Fermi level, per eV and atom": 0.32, "the perfect crystal's states there": 0.42}, "LDA": {"the residual resistivity, in µΩ·cm": 65.1, "the same from each cell alone, µΩ·cm": [56.7, 67.1, 71.6], "the same from η of 0.2 to 0.6 eV, µΩ·cm": 69.1, "the same for the perfect crystal, which should give zero, µΩ·cm": 0.2, "states at the Fermi level, per eV and atom": 0.32, "the perfect crystal's states there": 0.42}}, "the methods' range, as % of their mean": 6, "the resistivity over the number of defects for each 100 of all the sites, µΩ·cm": {"r²SCAN": 5.7, "PBEsol": 5.4, "LDA": 5.4}, "the relaxed cells, in PBEsol": {"density, g/cm³": 5.17, "the perfect crystal's density, g/cm³": 5.51, "swelling over the perfect crystal with as many sites, % by volume (unsure by 0.5 points or more)": -2.2, "the largest principal strain of any cell against the perfect crystal, at equal volumes, % (unsure by up to 2 points)": 0.2, "rms move of the atoms from their sites, Å": 0.06, "shortest and typical distance from an atom of the first element to the nearest of the second, Å": {"Al–Al": [2.86, 2.9], "Al–Ti": [2.92, 2.96], "Al–N": [1.99, 2.01], "Ti–Ti": [2.86, 2.91], "Ti–N": [2.02, 2.07], "N–N": [2.76, 2.85]}}, "the first cell": {"vectors, Å": [[6.275, -8.368, 6.264], [-10.442, -6.264, -0.001], [4.183, -6.277, -10.442]], "atoms, Å": [["N", -2.14, -16.74, -4.23], ["N", -2.08, -8.38, -8.36], ["N", 6.27, -14.58, -2.15], ["N", 8.3, -12.55, -2.14], ["N", 0.01, -16.73, -2.09], ["N", 2.03, -10.39, -6.25], ["N", 4.1, -8.38, -6.26], ["N", -4.16, -12.46, -6.27], ["N", -0.07, -14.64, -4.17], ["N", 2.18, -12.55, -4.1], ["N", 4.27, -10.52, -4.18], ["N", -4.11, -14.71, -4.19], ["N", 2.11, -14.59, -2.03], ["N", 4.18, -12.55, -2.08], ["N", 6.27, -10.52, -2.15], ["N", -2.08, -14.64, -2.17], ["N", -4.17, -8.35, -6.26], ["N", 4.15, -14.59, 0.05], ["N", 6.21, -12.55, -0.09], ["N", -2.08, -16.73, 0.0], ["N", -2.08, -10.45, -6.2], ["N", 0.06, -8.42, -6.27], ["N", 2.08, -6.34, -6.2], ["N", -6.18, -10.44, -6.26], ["N", -2.07, -12.58, -4.18], ["N", -0.07, -10.46, -4.24], ["N", 2.09, -8.3, -4.23], ["N", 4.12, -6.27, -4.17], ["N", -4.09, -10.45, -4.25], ["N", 0.09, -12.55, -2.04], ["N", 2.1, -10.51, -2.1], ["N", 4.19, -8.37, -2.09], ["N", -4.17, -12.53, -2.1], ["N", 0.09, -14.58, 0.01], ["N", 2.11, -12.59, -0.05], ["N", 4.19, -10.54, 0.01], ["N", -4.16, -14.64, -0.01], ["N", -4.11, -6.27, -4.24], ["N", 4.19, -12.61, 2.01], ["N", 6.28, -10.47, 2.17], ["N", -2.08, -14.64, 2.09], ["N", -2.08, -8.33, -4.19], ["N", -0.01, -6.27, -4.19], ["N", 2.09, -4.28, -4.19], ["N", -6.26, -8.36, -4.08], ["N", -2.08, -10.45, -2.19], ["N", 0.02, -8.37, -2.08], ["N", 2.09, -6.27, -2.16], ["N", -6.27, -10.38, -2.03], ["N", -1.98, -12.56, -0.01], ["N", 0.02, -10.54, 0.0], ["N", 2.09, -8.36, 0.0], ["N", 4.18, -6.19, 0.0], ["N", -4.25, -10.44, 0.0], ["N", 0.02, -12.56, 2.09], ["N", 2.1, -10.46, 2.17], ["N", 4.19, -8.36, 2.09], ["N", -4.17, -12.54, 2.09], ["N", -6.26, -6.26, -2.05], ["N", 2.04, -12.47, 4.18], ["N", 4.19, -10.46, 4.18], ["N", -4.17, -14.71, 4.19], ["N", -4.25, -8.36, -2.09], ["N", -2.09, -6.26, -2.18], ["N", 0.01, -4.1, -2.08], ["N", -8.35, -8.36, -2.05], ["N", -2.08, -8.35, 0.0], ["N", 0.01, -6.26, -0.02], ["N", 2.15, -4.14, 0.05], ["N", -6.31, -8.35, -0.05], ["N", -2.08, -10.45, 2.09], ["N", 0.0, -8.36, 2.09], ["N", 2.1, -6.21, 2.09], ["N", -6.31, -10.44, 2.1], ["N", -2.0, -12.54, 4.17], ["N", 0.06, -10.52, 4.18], ["N", 2.1, -8.43, 4.23], ["N", 4.17, -6.22, 4.24], ["N", -0.06, -16.73, -6.27], ["N", -6.27, -4.25, -0.06], ["N", 6.29, -16.66, -4.23], ["N", 8.3, -14.57, -4.17], ["N", -0.08, -18.82, -4.17], ["N", -4.24, -6.26, 0.0], ["N", -2.09, -4.18, 0.01], ["N", 0.06, -2.08, -0.07], ["N", -8.3, -6.32, 0.0], ["N", -4.18, -8.36, 2.09], ["N", -2.08, -6.26, 2.09], ["N", 0.08, -4.18, 2.09], ["N", -4.16, -14.69, -8.41], ["N", 2.1, -14.65, -6.26], ["N", 4.19, -12.54, -6.18], ["N", 6.32, -10.46, -6.28], ["N", -2.08, -14.7, -6.2], ["N", 2.11, -16.73, -4.18], ["N", 4.25, -14.58, -4.17], ["N", 6.26, -12.55, -4.14], ["N", -2.09, -12.54, -8.43], ["N", 0.0, -10.45, -8.29], ["N", 2.09, -8.36, -8.28], ["N", 4.18, -6.27, -8.36], ["N", -4.16, -10.45, -8.27], ["N", 0.01, -12.46, -6.26], ["Al", 6.28, -14.61, -4.18], ["Al", 8.31, -12.52, -4.17], ["Al", -2.11, -16.73, -6.25], ["Al", 4.22, -12.55, -4.12], ["Al", 6.29, -10.49, -4.19], ["Al", 6.25, -12.54, -2.11], ["Al", 0.0, -10.44, -6.25], ["Al", 2.08, -8.37, -6.25], ["Al", -2.1, -14.68, -4.2], ["Al", 2.14, -12.57, -2.07], ["Al", 2.11, -14.62, 0.0], ["Al", 4.17, -12.57, -0.04], ["Al", -4.14, -10.43, -6.25], ["Al", -2.08, -10.46, -4.21], ["Al", 2.09, -6.3, -4.2], ["Al", 0.06, -12.56, -0.02], ["Al", -2.09, -6.26, -4.22], ["Al", 0.02, -12.55, 4.19], ["Al", 2.08, -10.44, 4.2], ["Al", -6.3, -8.35, -2.05], ["Al", 0.03, -2.09, -2.07], ["Al", -6.29, -10.41, 0.01], ["Al", 2.12, -4.16, 2.08], ["Al", -8.34, -8.37, -0.01], ["Al", -6.28, -6.28, -0.03], ["Ti", 6.25, -12.57, -6.33], ["Ti", 2.08, -18.81, -4.18], ["Ti", 4.17, -16.73, -4.14], ["Ti", 0.0, -12.56, -8.34], ["Ti", 2.09, -10.43, -8.37], ["Ti", 4.18, -8.36, -8.34], ["Ti", 0.03, -14.62, -6.26], ["Ti", 2.11, -12.55, -6.26], ["Ti", 4.19, -10.46, -6.27], ["Ti", 0.06, -16.73, -4.17], ["Ti", 2.09, -14.65, -4.19], ["Ti", 0.02, -18.81, -2.09], ["Ti", 2.11, -16.73, -2.1], ["Ti", 4.2, -14.72, -2.1], ["Ti", -4.18, -12.55, -8.34], ["Ti", -2.08, -10.43, -8.37], ["Ti", -0.01, -8.34, -8.35], ["Ti", 2.11, -6.29, -8.36], ["Ti", -4.2, -14.59, -6.28], ["Ti", -2.09, -12.58, -6.28], ["Ti", 4.2, -6.28, -6.28], ["Ti", 0.03, -12.56, -4.18], ["Ti", 2.1, -10.46, -4.16], ["Ti", 4.19, -8.38, -4.18], ["Ti", -2.07, -16.73, -2.03], ["Ti", 0.01, -14.66, -2.1], ["Ti", 4.17, -10.4, -2.08], ["Ti", -0.02, -16.73, -0.01], ["Ti", 6.3, -10.47, 0.0], ["Ti", -2.06, -8.34, -6.32], ["Ti", 0.02, -6.26, -6.28], ["Ti", 2.1, -4.17, -6.25], ["Ti", -4.17, -12.56, -4.18], ["Ti", -0.01, -8.36, -4.15], ["Ti", -4.17, -14.61, -2.09], ["Ti", -2.1, -12.54, -2.09], ["Ti", 0.02, -10.45, -2.09], ["Ti", 2.11, -8.36, -2.08], ["Ti", 4.2, -6.3, -2.09], ["Ti", -2.07, -14.66, 0.02], ["Ti", 2.11, -10.41, 0.0], ["Ti", 4.18, -8.37, 0.0], ["Ti", -2.06, -16.74, 2.04], ["Ti", 0.01, -14.66, 2.08], ["Ti", 2.11, -12.54, 2.13], ["Ti", 4.18, -10.44, 2.08], ["Ti", -6.27, -10.44, -4.18], ["Ti", -4.18, -8.34, -4.15], ["Ti", 0.01, -4.19, -4.18], ["Ti", -4.16, -10.46, -2.09], ["Ti", -2.09, -8.36, -2.08], ["Ti", -0.02, -6.28, -2.1], ["Ti", 2.08, -4.21, -2.14], ["Ti", -4.16, -12.55, -0.01], ["Ti", -2.08, -10.45, 0.0], ["Ti", 0.0, -8.36, -0.01], ["Ti", 2.09, -6.31, 0.03], ["Ti", -4.16, -14.63, 2.08], ["Ti", -2.09, -12.54, 2.08], ["Ti", 0.01, -10.44, 2.07], ["Ti", 2.11, -8.38, 2.08], ["Ti", 4.2, -6.31, 2.09], ["Ti", -2.12, -14.59, 4.15], ["Ti", 4.21, -8.36, 4.17], ["Ti", -4.14, -6.28, -2.1], ["Ti", -2.07, -4.17, -2.06], ["Ti", -4.14, -8.34, -0.02], ["Ti", -2.08, -6.25, 0.01], ["Ti", -0.04, -4.18, 0.01], ["Ti", -4.16, -10.45, 2.09], ["Ti", -2.11, -8.37, 2.1], ["Ti", 0.01, -6.28, 2.09], ["Ti", -4.16, -12.55, 4.19], ["Ti", -2.09, -10.47, 4.18], ["Ti", -0.02, -8.34, 4.18], ["Ti", -4.14, -4.19, 0.0], ["Ti", -2.08, -2.1, 0.02], ["Ti", 0.01, -20.89, -4.16], ["Ti", -6.24, -8.32, 2.14]]}, "run_times": ["relaxations with the learned potential PET-MAD, and not DFT, 4 runs (208 atoms): 31 to 33 s each on 4 vCPUs (AMD EPYC).", "PBEsol relaxation, in VASP, 4 runs (208 atoms): 1,105 to 1,787 s each on 32 vCPUs (AMD EPYC, Intel Xeon).", "r²SCAN single point with optical matrix elements, in VASP, 6 runs (208 atoms): 1,412 to 3,568 s each on 32 vCPUs (AMD EPYC, Intel Xeon).", "PBEsol single point with optical matrix elements, in VASP, 6 runs (208 atoms): 1,586 to 2,740 s each on 32 vCPUs (AMD EPYC).", "LDA single point with optical matrix elements, in VASP, 6 runs (208 atoms): 1,189 to 2,390 s each on 32 vCPUs (AMD EPYC)."]}